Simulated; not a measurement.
{"formula": "Sc2Se3", "space_group": "R-3m", "property": "lattice thermal conductivity", "of": {"temperature_K": 300}, "method": {"name": "the phonons' Boltzmann equation with three-phonon, four-phonon and isotope scattering, and wave-like tunnelling between branches, on forces from r²SCAN+rVV10", "program": "The DFT code, phono3py 4.13 and FourPhonon 1.3, with our own scripts for the force constants", "known_error": "In our test of r²SCAN+rVV10 near 300 K on 14 crystals of layers or chains, and none of molecules, it was typically a factor of 1.4 from the measured value, and mostly too high."}, "notes": ["The conductivity is a mean over directions, for the perfect lattice as it is at 0 K, whether or not that survives to this temperature.", "The force constants were fitted to the forces in 114 randomly displaced supercells, with Born charges found by perturbation theory with r²SCAN.", "Across weak bonds the value is the least sure: in three layered crystals, other random supercells moved it by 11 to 24%, and the ratio of the best direction to the worst by up to 37%.", "The strongest bonds set the cubic forces' share, which says little of a loosely held atom.", "The carriers' medians are weighted by the heat that each mode carries, and that of the free path needn't be the product of the other two. These medians follow whichever modes still carry the heat, so more scattering can raise them.", "The carriers' speed along a direction is only its part that way, and the figures that name no direction are of the mean.", "Branches are counted from the lowest at each wavevector.", "The phonons' mesh has 2,601 wavevectors, and a listed mode's share of the heat is that of all its equivalent wavevectors together. The modes nearest Γ also stand for the longer waves that the mesh misses, so their shares, and those of the lowest frequencies, depend on the mesh.", "Tunnelling between branches is in the conductivity, and is left out of the shares of the heat and of the medians.", "The grains' walls are taken to scatter every phonon. The values by axis within one grain include tunnelling.", "An element's sites are numbered in the order in which the structure lists them.", "Wavevectors q are in the reciprocal axes of the conventional cell.", "The remaining notes are on the crystal's structure and ground state.", "The gap in r²SCAN+rVV10 is typically 20 to 30% too narrow, by our tests."], "caution": "The crystal's structure or ground state is in some doubt; see the notes after the results.", "structure": {"cell": {"a": 3.856, "c": 28.11}, "sites": [["Sc", "6c", 0, 0, 0.3964], ["Se", "3a", 0, 0, 0], ["Se", "6c", 0, 0, 0.2226]], "relaxed_in": "r²SCAN+rVV10", "starting_structure": "a calculated one from the Alexandria database"}, "values": {"conductivity_W_per_m_K": 5.4, "conductivity_by_axis_W_per_m_K": {"a": 7.4, "b": 7.4, "c": 1.4}, "isotopically_pure_conductivity_W_per_m_K": 5.6, "conductivity_in_100_nm_grains_W_per_m_K": 3.8, "conductivity_by_axis_within_one_100_nm_grain_W_per_m_K": {"a": 5.3, "b": 5.3, "c": 0.68}, "frequency_below_which_heat_is_carried_in_100_nm_grains_cm-1": {"50%": 71, "90%": 119}, "percent_of_heat_by_the_lowest_three_branches_in_100_nm_grains": 74, "lattice_thermal_diffusivity_mm2_per_s": 3.4, "isochoric_heat_capacity_MJ_per_m3_K": 1.61, "heat_carriers": {"median_free_path_nm": 29, "median_speed_km_per_s": 2.3, "median_lifetime_ps": 12, "percent_of_heat_capacity_that_carries_half_the_heat": 2.6}, "heat_carriers_along_the_best_direction": {"median_speed_km_per_s": 1.9, "median_lifetime_ps": 12, "percent_of_heat_capacity_that_carries_half_the_heat": 1.9}, "heat_carriers_along_the_worst_direction": {"median_speed_km_per_s": 1.6, "median_lifetime_ps": 58, "percent_of_heat_capacity_that_carries_half_the_heat": 0.08}, "frequency_below_which_heat_is_carried_cm-1": {"50%": 59, "90%": 109}, "percent_of_heat_by_frequency_cm-1": {"0 to 20": 11, "20 to 40": 23, "40 to 60": 18, "60 to 80": 18, "80 to 100": 14, "100 to 120": 9, "120 to 140": 2, "over 140": 5}, "percent_of_heat_by_branch": {"1": 28, "2": 27, "3": 25, "4": 7, "5": 4, "6": 4, "7 to 15": 6}, "modes_that_carry_the_most_heat": [{"branch": 3, "at": "q = (1/17, 0, 0)", "equivalent_wavevectors": 6, "frequency_cm-1": 28, "speed_km_per_s": 4.8, "lifetime_ps": 36, "percent_of_heat": 2.5}, {"branch": 3, "at": "q = (1/17, 0, 1/3)", "equivalent_wavevectors": 6, "frequency_cm-1": 29, "speed_km_per_s": 4.6, "lifetime_ps": 48, "percent_of_heat": 2.5}, {"branch": 3, "at": "q = (0, 1/17, 1/3)", "equivalent_wavevectors": 6, "frequency_cm-1": 30, "speed_km_per_s": 4.6, "lifetime_ps": 29, "percent_of_heat": 1.5}, {"branch": 2, "at": "q = (1/17, 0, 0)", "equivalent_wavevectors": 6, "frequency_cm-1": 18, "speed_km_per_s": 3.0, "lifetime_ps": 52, "percent_of_heat": 1.4}, {"branch": 2, "at": "q = (0, 1/17, 1/3)", "equivalent_wavevectors": 6, "frequency_cm-1": 18, "speed_km_per_s": 2.8, "lifetime_ps": 73, "percent_of_heat": 1.4}, {"branch": 1, "at": "q = (1/17, 0, 0)", "equivalent_wavevectors": 6, "frequency_cm-1": 9, "speed_km_per_s": 1.9, "lifetime_ps": 110, "percent_of_heat": 1.3}, {"branch": 3, "at": "q = (0, 0, 1/3)", "equivalent_wavevectors": 2, "frequency_cm-1": 12, "speed_km_per_s": 3.1, "lifetime_ps": 200, "percent_of_heat": 1.3}, {"branch": 3, "at": "q = (1/17, 0, 2/3)", "equivalent_wavevectors": 6, "frequency_cm-1": 31, "speed_km_per_s": 3.8, "lifetime_ps": 45, "percent_of_heat": 1.2}], "heat_capacity_weighted_anharmonic_linewidth_percent_of_frequency": 1.4, "cubic_forces_at_classical_thermal_displacements_percent_of_harmonic": 20, "four_phonon_percent_of_heat_carrying_phonons_scattering": 6, "tunnelling_percent_of_conductivity": 2}, "ground_state": {"method": "r²SCAN+rVV10", "program": "dft", "energy_above_hull_meV_per_atom": 68, "magnetic_order": "none"}, "notes_on_the_results": {"notes": ["The conductivity would be 7% higher without four-phonon scattering, and 4% lower in the relaxation-time approximation.", "Our own correction for the longest sound waves, which phono3py's mesh samples poorly, gives 7% of the conductivity.", "By the fitted force constants, the lowest optical mode at Γ is 66 cm⁻¹, moving the atoms mostly perpendicular to c, with 66% of its kinetic energy on Se (66% on Se2) and 34% on Sc; and the lowest mode of the waves that double the cell, at q = (0, 0, 3/2), is 19 cm⁻¹, moving the atoms mostly perpendicular to c, with 73% of its kinetic energy on Se (47% on Se2 and 25% on Se1) and 27% on Sc. Under 40 cm⁻¹ the fit can be off by tens of cm⁻¹, and can hide a weak instability. A mode can be low because its atoms are heavy, so these shares needn't show which atom is held most loosely.", "A separate calculation of its harmonic spectrum, by frozen waves, found no imaginary mode at its own wavevectors.", "The remaining notes are on the crystal's structure and ground state.", "The crystal lies 68 meV per atom above another structure of this formula, one from the Materials Project in space group Fddd."]}, "run_times": {"this_property": ["Drawing of randomly displaced supercells: 1 s on 4 vCPUs (AMD EPYC).", "r²SCAN+rVV10 single point, 54 runs: from 6 s (30 atoms, 12 k-points) to 39 s (30 atoms, 36 k-points) on 16 vCPUs, summing to 13 min.", "r²SCAN+rVV10 single point, 64 runs: from 23 s (20 atoms, 15 k-points) to 39 s (20 atoms, 18 k-points) on 4 vCPUs (Intel Xeon), summing to 34 min.", "r²SCAN DFPT permittivity and Born charges with their ground state (5 atoms, 121 k-points, 432-point k-mesh for the density and further k-points of its own for the field's response): 98 s on 4 vCPUs (Intel Xeon).", "phono3py and FourPhonon, phonon Boltzmann transport with three-phonon scattering and randomly sampled four-phonon processes, after a fit of force constants to given forces (5 atoms, 2,601 three-phonon q-points): 3.8 min on 16 vCPUs (AMD EPYC).", "Together these used 6.9 vCPU-hours."]}}